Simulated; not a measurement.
{"formula": "NaPd(SO4)2", "space_group": "C2/m", "property": "altermagnetism and spin splitting", "method": {"name": "r²SCAN", "program": "dft", "known_error": "Its classing of a given order agreed with a second analysis for all 137 antiferromagnets in our tests, so it is as sure as the calculated order and structure."}, "notes": ["These values belong to the calculated collinear order, which may well not be the real one, and another order would have others.", "In the calculated order, spins are opposed in all of the Pd–Pd pairs at 4.88 Å and in none at 5.16 Å. The real crystal's pattern can be another.", "The remaining notes are on the crystal's structure and ground state.", "r²SCAN can choose the wrong magnetic order, or give one to a crystal that really has none."], "caution": "The crystal's structure or ground state is in some doubt; see the notes after the results.", "structure": {"cell": {"a": 8.28, "b": 5.156, "c": 7.108, "beta": 91.53}, "sites": [["Na", "2a", 0, 0, 0], ["Pd", "2c", 0, 0, 0.5], ["S", "4i", 0.361, 0, 0.2842], ["O", "4i", 0.2659, 0, 0.4534], ["O", "4i", 0.274, 0, 0.106], ["O", "8j", 0.0285, 0.2635, 0.7129]], "relaxed_in": "r²SCAN", "starting_structure": "a calculated one from the Alexandria database"}, "values": {"is_altermagnet": false, "largest_spin_moment_within_a_sphere_μB": 0.62}, "ground_state": {"method": "r²SCAN", "program": "dft", "energy_above_hull_meV_per_atom": 2, "magnetic_order": "antiferromagnetic"}, "notes_on_the_results": {"notes": ["It isn't an altermagnet, since a translation takes one spin's atoms to the other's, which makes the two spins' bands the same at every k-point. None of the orders that were searched is one.", "The remaining notes are on the crystal's structure and ground state.", "Without a U, the gap in r²SCAN of a compound with moments on an open d shell can be several times too narrow."]}}